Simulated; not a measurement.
{"formula": "La2CrNpS6", "space_group": "P2_1/c", "property": "electric field gradients and quadrupole couplings", "method": {"name": "r²SCAN", "program": "dft", "known_error": "In our tests on 74 crystals, none a known magnet or with a U, 83 quadrupole couplings lay typically 10% from the measured ones, but small ones can be far off, and in four salts with nearly degenerate d orbitals Fe's Mössbauer splittings were mostly 1.6 to 3 times too large."}, "notes": ["The gradients are for atoms at rest. Vzz is the tensor's principal value of largest size. A coupling is the size of eQVzz/h, for the isotope's tabulated quadrupole moment Q (Stone, IAEA, INDC(NDS)-0833, 2021). A site's number counts its element's sites in the structure's order.", "Spin–orbit coupling is left out, which can move the gradients at and beside Np. In our tests it moved some heavy elements' by next to nothing, and Bi's in Bi₂Se₃ by over half.", "The gradients are those of the magnetic state, whose order, uneven filling of the orbitals or slight distortion can give a site a gradient or an asymmetry that the structure's symmetry forbids. Where it makes a site's atoms differ, the largest is given. An NQR line leaves out the hyperfine field of that order, which would split it.", "The remaining notes are on the crystal's structure and ground state.", "A partly filled 5f shell has several states in r²SCAN, and a calculation can end in one that is up to 0.1 eV per atom above the lowest, with another gap and another ranking of the magnetic orders.", "The ground state's moments on neptunium are the spins alone, without the orbital moments that spin–orbit coupling brings. The real moments on neptunium, and their order, may be quite different, or they may vanish.", "r²SCAN puts the filled 5f levels of neptunium too high and the empty ones too low, so the real gap may be much wider than r²SCAN's.", "With spin–orbit coupling a gap in r²SCAN is usually too narrow, so it needn't be nearer the real one than the gap without.", "r²SCAN can choose the wrong magnetic order, or give one to a crystal that really has none."], "values": {"sites": {"La": {"Vzz_1e21_V_per_m2": -9.34, "asymmetry": 0.29, "Vzz_axis": "towards a neighbouring S", "isotope": "139La", "quadrupole_coupling_size_MHz": 46.5, "highest_NQR_line_MHz": 9.89}, "Cr": {"Vzz_1e21_V_per_m2": 1.61, "asymmetry": 0.4, "isotope": "53Cr", "quadrupole_coupling_size_MHz": 5.84, "highest_NQR_line_MHz": 3.0}, "Np": {"Vzz_1e21_V_per_m2": null}, "S1": {"Vzz_1e21_V_per_m2": -4.7, "asymmetry": 0.7, "isotope": "33S", "quadrupole_coupling_size_MHz": 7.89, "highest_NQR_line_MHz": 4.25}, "S2": {"Vzz_1e21_V_per_m2": -3.36, "asymmetry": 0.6, "isotope": "33S", "quadrupole_coupling_size_MHz": 5.64, "highest_NQR_line_MHz": 2.98}, "S3": {"Vzz_1e21_V_per_m2": 4.11, "asymmetry": 0.71, "isotope": "33S", "quadrupole_coupling_size_MHz": 6.9, "highest_NQR_line_MHz": 3.73}}}, "structure": {"cell": {"a": 6.654, "b": 7.231, "c": 11.637, "beta": 123.21}, "sites": [["La", "4e", 0.2136, 0.0921, 0.7475], ["Cr", "2a", 0, 0, 0], ["Np", "2d", 0.5, 0, 0.5], ["S", "4e", 0.105, 0.2025, 0.4386], ["S", "4e", 0.2435, 0.6778, 0.4419], ["S", "4e", 0.3546, 0.0363, 0.232]], "relaxed_in": "r²SCAN", "starting_structure": "a calculated one from the Alexandria database"}, "ground_state": {"method": "r²SCAN", "program": "dft", "energy_above_hull_meV_per_atom": 49, "magnetic_order": "ferromagnetic"}, "notes_on_the_results": {"notes": ["In 10²¹ V/m², Vzz comes out as −11.2 (asymmetry 0.48) at Np. That isn't given as a value, since the f shell may be partly filled, and this calculation can't be relied on for which of its orbitals are filled."]}, "run_times": {"this_property": ["r²SCAN single point with electric field gradients (20 atoms, 100 k-points, spin-polarised): 2.3 min on 16 vCPUs (Intel Xeon)."]}}